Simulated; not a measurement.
{"formula": "NaAlGe", "space_group": "P4/nmm", "property": "relaxed structure and ground state", "method": {"name": "BLYP", "program": "dft", "in_general": "The crystal is relaxed with density functional theory in a plane-wave PAW code, using BLYP, a GGA functional, with spin. DFT starts from a learned potential's guess (PET-MAD or PET-OMat) where that lies near the starting structure, and from the starting structure too where the guess goes far. A few collinear magnetic orders are tried wherever a moment survives, and the relaxation keeps the starting symmetry unless such an order lowers it. All this is at 0 K, for perfectly ordered crystals, without zero-point energy, spin–orbit coupling, a Hubbard U or long-range dispersion forces."}, "structure": {"origin_choice": 2, "cell": {"a": 4.264, "c": 7.489}, "sites": [["Na", "2c", 0.25, 0.25, 0.3649], ["Al", "2a", 0.75, 0.25, 0], ["Ge", "2c", 0.25, 0.25, 0.7872]], "relaxed_in": "BLYP", "starting_structure": "a measured one from the Crystallography Open Database", "before_relaxation": {"space_group": "P4/nmm", "origin_choice": 2, "cell": {"a": 4.164, "c": 7.427}, "sites": [["Na", "2c", 0.25, 0.25, 0.382], ["Al", "2a", 0.75, 0.25, 0], ["Ge", "2c", 0.25, 0.25, 0.783]]}}, "values": {"volume_Å3_per_atom": 22.7, "density_g_per_cm3": 2.99, "formation_energy_eV_per_atom": -0.278, "band_gap_eV": 0.0, "magnetic_order": "none"}, "measured": ["Measured at an unlisted temperature: a = 4.164 Å and c = 7.427 Å (Zeitschrift für Naturforschung B 34, 352, 1979; COD 7221266). The relaxed volume is 5.7% larger. In the measured cell, the relaxed fractional coordinates put every atom within 0.13 Å of its measured place. One Na atom's 4 nearest Na in the measured crystal lie at a mean of 3.43 Å, and in the relaxed one the same atoms lie at a mean of 3.63 Å. Either the calculation or the measurement may be at fault, since published coordinates are often much less sure than the cell."], "notes_on_the_results": {"notes": ["Relaxed NaAlGe: space group P4/nmm, 6 atoms in the primitive cell, 22.70 Å³ per atom, 2.99 g/cm³", "Neighbours: Na has 5 Ge (1 at 3.16 and 4 at 3.22 Å), 4 Al at 3.47 Å and 4 Na at 3.63 Å. Al has 4 Ge at 2.66 Å, 4 Al at 3.02 Å and 4 Na at 3.47 Å. Ge has 4 Al at 2.66 Å and 5 Na (1 at 3.16 and 4 at 3.22 Å).", "DFT ends in this structure both from the starting structure and from a learned potential's guess.", "Formation energy: −0.278 eV per atom, from bcc Na (space group Im-3m), fcc Al (space group Fm-3m) and Ge (space group Fd-3m).", "Magnetism: no moments survive from a start with parallel spins.", "Band gap (BLYP): none, as the valence and conduction bands overlap, by at least 0.34 eV. The density of states at the Fermi level, averaged over about 0.1 eV, is 0.20 per eV per atom."]}, "run_times": {"this_calculation": ["BLYP single point, 5 runs (6 atoms): from 6 s (64 k-points, spin-polarised) to 9 s (216 k-points, spin-polarised, light settings) on 4 vCPUs (AMD EPYC), summing to 37 s.", "BLYP relaxation, 2 runs (6 atoms, 6 steps): 11 s (128 k-points) and 14 s (294 k-points) on 4 vCPUs (AMD EPYC).", "BLYP single point with band energies, 3 runs (6 atoms, 384 k-points): from 6 s (bands at 62 k-points) to 12 s (bands at 165 k-points) on 4 vCPUs (AMD EPYC), summing to 24 s.", "BLYP single point with band energies (6 atoms, 384 k-points, bands at 498 k-points): 19 s on 16 vCPUs (Intel Xeon).", "Together these used 11 vCPU-minutes."]}}